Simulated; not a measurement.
{"formula": "BaLa2In2S7", "space_group": "Pbam", "property": "the gap, split-off energies, and Rashba and valley splittings of an insulator", "method": {"name": "a study of the band edges with spin–orbit coupling, starting from the crystal as relaxed in r²SCAN", "program": "dft", "settings": {"functional": "r2SCAN"}, "run_in": "r²SCAN with spin–orbit coupling", "as_run": ["The DFT code calculated the crystal again in r²SCAN with spin–orbit coupling, self-consistently and with no atom moved."], "in_general": "The DFT code finds the band edges self-consistently with spin–orbit coupling, on the ground state's structure. A Rashba or other linear coefficient is half the slope at which the spins' branches part, from where time reversal joins them. In r²SCAN, split-off energies lie typically 5% under the measurements in Carrier and Wei (arXiv:cond-mat/0403409). One giant Rashba splitting matches Sakano's photoemission (arXiv:1205.3005). The gaps are too narrow. The DFT code gives the levels and spins. Our own scripts take their differences and slopes, and take the crystal field out of a split-off energy by Hopfield's model."}, "notes": ["The DFT code calculated the crystal again in r²SCAN with spin–orbit coupling, self-consistently and with no atom moved.", "The crystal has an inversion, which with time reversal keeps every level twofold, so no band's spins are split."], "values": {"band_gap_with_spin–orbit_coupling_in_r²SCAN_in_eV": 1.76, "split-off_energy_of_the_valence_edge_in_r²SCAN_in_eV": null, "spin_splitting_at_the_valence_edge_in_r²SCAN_in_meV": 0, "linear_coefficient_of_the_valence_edge's_spin_splitting_in_r²SCAN_in_eV_Å": 0, "share_of_Rashba's_pattern_in_the_valence_edge's_spins_in_r²SCAN_in_%": 0, "share_of_the_valence_edge's_spins_on_one_axis_in_r²SCAN_in_%": null, "overall_share_of_the_valence_edge's_spins_on_one_axis_in_r²SCAN_in_%": null, "split-off_energy_of_the_conduction_edge_in_r²SCAN_in_eV": null, "spin_splitting_at_the_conduction_edge_in_r²SCAN_in_meV": 0, "linear_coefficient_of_the_conduction_edge's_spin_splitting_in_r²SCAN_in_eV_Å": 0, "share_of_Rashba's_pattern_in_the_conduction_edge's_spins_in_r²SCAN_in_%": 0, "share_of_the_conduction_edge's_spins_on_one_axis_in_r²SCAN_in_%": null, "overall_share_of_the_conduction_edge's_spins_on_one_axis_in_r²SCAN_in_%": null, "valley_splitting_of_the_valence_edge_in_r²SCAN_in_meV": 0}, "structure": {"cell": {"a": 11.678, "b": 12.505, "c": 4.09}, "sites": [["Ba", "2a", 0, 0, 0], ["La", "4g", 0.1195, 0.3551, 0], ["In", "4h", 0.2087, 0.6212, 0.5], ["S", "2d", 0, 0.5, 0.5], ["S", "4g", 0.1402, 0.7141, 0], ["S", "4h", 0.0861, 0.1944, 0.5], ["S", "4h", 0.2136, 0.9373, 0.5]], "relaxed_in": "r²SCAN", "starting_structure": "a calculated one from the Open Quantum Materials Database"}, "notes_on_the_results": {"notes": ["Band gap with the coupling: 1.76 eV, direct, at Γ, against 1.77 eV without it.", "Without the coupling, neither edge is a threefold level that lies clear of the other bands, so no split-off energy is given."]}, "run_times": {"this_calculation": ["r²SCAN+SOC single point with band energies (24 atoms, 20 k-points, with a search for the band edges over many further k-points): 50 s on 16 vCPUs (AMD EPYC)."]}}